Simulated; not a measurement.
{"formula": "SrAuSi2", "space_group": "P2_1/m", "property": "plasma frequency and Fermi velocity", "method": {"name": "r²SCAN", "program": "The DFT code and BoltzTraP2 26.3.1", "known_error": "In our tests on 28 metals, its plasma frequencies missed the measured ones by 13% in the median and were mostly too high, most of all in the magnets Fe and FeSn, at 1.7 and 2.6 times the measured."}, "notes": ["BoltzTraP2 interpolated the bands from 342 irreducible k-points. The sums over the Fermi surface are at 300 K, without spin–orbit coupling. The plasma frequency is Drude's, unscreened. All electrons are taken to have one mean free path λ, which isn't calculated. Correlations that make electrons heavier are left out."], "structure": {"cell": {"a": 4.502, "b": 4.034, "c": 9.429, "beta": 100.84}, "sites": [["Sr", "2e", 0.0793, 0.25, 0.2015], ["Au", "2e", 0.3832, 0.25, 0.6608], ["Si", "2e", 0.467, 0.25, 0.9307], ["Si", "2e", 0.8173, 0.25, 0.5116]], "relaxed_in": "r²SCAN", "starting_structure": "a calculated one from the Alexandria database"}, "values": {"plasma_frequency_eV": 3.51, "rms_fermi_velocity_1e5_m_per_s": 6.43, "resistivity_times_mean_free_path_1e-16_ohm_m2": 28.0, "lowest_plasma_frequency_eV": 1.55, "highest_plasma_frequency_eV": 5.13, "resistivity_times_mean_free_path_along_best_axis_1e-16_ohm_m2": 13.0, "resistivity_times_mean_free_path_along_worst_axis_1e-16_ohm_m2": 136}, "ground_state": {"method": "r²SCAN", "program": "dft", "energy_above_hull_meV_per_atom": 87, "magnetic_order": "none"}, "notes_on_the_results": {"notes": ["The plasma frequency is 5.13 eV along b, 2.87 along a and 1.55 normal to the ab plane, with a root mean square of 3.51. On their own k-mesh, these sums have 0.24 states per eV and atom at the Fermi level.", "The resistivity times λ is 13.0 × 10⁻¹⁶ Ω m² along b, 43.5 along a and 136 normal to the ab plane, with a harmonic mean of 28.0."]}, "run_times": {"this_property": ["r²SCAN single point with band energies, 3 runs (8 atoms, 270 k-points): from 5 s (bands at 342 k-points) to 12 s (bands at 320 k-points) on 16 vCPUs (AMD EPYC), summing to 26 s.", "BoltzTraP2, band interpolation and Boltzmann transport, 2 runs (8 atoms, 3 bands): 2 s (130 irreducible k-points) and 3 s (342 irreducible k-points) on 4 vCPUs (AMD EPYC).", "Together these used 7.3 vCPU-minutes."]}}